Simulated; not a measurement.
{"formula": "Ag2GaBO4", "space_group": "I-4", "property": "Seebeck coefficient against doping and temperature", "of": {"carriers": "electrons"}, "method": {"name": "Boltzmann equation at a constant relaxation time, on r²SCAN's bands with spin–orbit coupling", "program": "The DFT code and BoltzTraP2 26.3.1", "known_error": "In our tests on 18 doped crystals with gaps under 1 eV in r²SCAN, it missed 76 measured coefficients by 24 μV/K in the median, and nine in ten by under 100."}, "notes": ["BoltzTraP2 interpolated the bands from 238 k-points that symmetry leaves distinct, and misses further points near the edges by about 1 meV.", "Each mass is that of one parabolic band with as many electrons and the same conductivity or Seebeck coefficient. Those are of the electrons alone, and count the undoped crystal's own among them.", "The values without an axis are for grains of all orientations side by side.", "While one sign of carrier conducts, the coefficient depends on how the relaxation time changes with energy, and not on its length. The second set of values has scattering in proportion to the density of states, which in doped crystals missed measurements by more, nearly always falling short, and sometimes had the wrong sign.", "The highest power factor is sought among the dopings of 10¹⁷ to 10²¹ per cm³ that give the coefficient the carriers' own sign, and leave the Fermi level within 0.5 eV of the gap.", "Doping only moves the Fermi level in the static crystal's bands, which is crude at 10²¹ per cm³. Phonon drag and polarons are left out, and whether the crystal can be so doped or so heated isn't calculated.", "The remaining notes are on the crystal's structure and ground state.", "r²SCAN puts Cu's and Ag's filled d levels too high, so such a compound's gap is typically 0.8 to 1.5 eV too narrow, and can close."], "caution": "Some of these results are doubtful; see the notes after them.", "values": {"net_doping_per_cm3": [1e+18, 1e+19, 1e+20, 1e+21], "seebeck_coefficient_microvolt_per_K": {"300 K": [-346, -163, -47, null], "600 K": [-437, -245, -90, null], "900 K": [-412, -296, -126, null]}, "seebeck_coefficient_with_scattering_by_density_of_states_microvolt_per_K": {"300 K": [-296, -122, -26, null], "600 K": [-386, -196, -54, null], "900 K": [-386, -244, -82, null]}, "seebeck_coefficient_by_axis_microvolt_per_K": {"a": {"300 K": [-347, -163, -47, null], "600 K": [-438, -245, -90, null], "900 K": [-408, -296, -126, null]}, "c": {"300 K": [-346, -162, -46, null], "600 K": [-437, -245, -89, null], "900 K": [-420, -295, -126, null]}}, "conductivity_over_relaxation_time_1e18_per_ohm_m_s": {"300 K": [0.086, 0.84, 7.6, null], "600 K": [0.082, 0.81, 7.4, null], "900 K": [0.15, 0.79, 7.2, null]}, "conductivity_over_relaxation_time_by_axis_1e18_per_ohm_m_s": {"a": {"300 K": [0.088, 0.87, 7.8, null], "600 K": [0.084, 0.83, 7.7, null], "900 K": [0.15, 0.81, 7.5, null]}, "c": {"300 K": [0.081, 0.8, 7.1, null], "600 K": [0.077, 0.76, 7.0, null], "900 K": [0.14, 0.74, 6.8, null]}}, "undoped_seebeck_coefficient_microvolt_per_K": {"600 K": -610, "900 K": -413}, "undoped_seebeck_coefficient_with_scattering_by_density_of_states_microvolt_per_K": {"600 K": -658, "900 K": -418}, "undoped_seebeck_coefficient_by_axis_microvolt_per_K": {"a": {"600 K": -598, "900 K": -405}, "c": {"600 K": -636, "900 K": -430}}, "undoped_conductivity_over_relaxation_time_1e18_per_ohm_m_s": {"600 K": 0.0036, "900 K": 0.1}, "undoped_conductivity_over_relaxation_time_by_axis_1e18_per_ohm_m_s": {"a": {"600 K": 0.0037, "900 K": 0.11}, "c": {"600 K": 0.0033, "900 K": 0.095}}, "undoped_carriers_of_each_sign_per_cm3": {"600 K": 4.2e+16, "900 K": 1.3e+18}, "fermi_level_above_the_conduction_band_bottom_eV": {"300 K": [-0.04, 0.04, 0.23, null], "600 K": [-0.13, 0.0, 0.22, null], "900 K": [-0.2, -0.06, 0.2, null]}, "conductivity_mass_in_electron_masses": {"300 K": [0.33, 0.33, 0.37, null], "600 K": [0.34, 0.35, 0.38, null], "900 K": [0.36, 0.36, 0.39, null]}, "seebeck_mass_in_electron_masses": {"300 K": [0.32, 0.32, 0.34, null], "600 K": [0.32, 0.33, 0.34, null], "900 K": [0.33, 0.33, 0.35, null]}, "highest_power_factor_over_relaxation_time_1e10_W_per_m_K2_s": {"300 K": 2.3, "600 K": 6.4, "900 K": 12}, "doping_at_that_power_factor_per_cm3": {"300 K": 2e+19, "600 K": 5e+19, "900 K": 9e+19}, "seebeck_coefficient_at_that_power_factor_microvolt_per_K": {"300 K": -132, "600 K": -133, "900 K": -133}, "gap_of_these_bands_eV": 0.86}, "structure": {"cell": {"a": 4.894, "c": 7.507}, "sites": [["Ag", "2a", 0, 0, 0], ["Ag", "2c", 0, 0.5, 0.25], ["Ga", "2b", 0, 0, 0.5], ["B", "2d", 0, 0.5, 0.75], ["O", "8g", 0.1277, 0.2842, 0.6385]], "relaxed_in": "r²SCAN", "starting_structure": "a calculated one from the Alexandria database"}, "ground_state": {"method": "r²SCAN", "program": "dft", "energy_above_hull_meV_per_atom": 77, "magnetic_order": "none"}, "notes_on_the_results": {"notes": ["The undoped crystal's own electrons and holes change the coefficient by 10 μV/K or more up to 10¹⁸ per cm³ at 900 K, and the second set's often at heavier doping and lower temperature too. Those values hang on the gap, and on giving electrons and holes the same relaxation time. r²SCAN usually makes a gap too narrow. HSE06 gives these bands a gap of 2.03 eV.", "The bands have a gap of 0.86 eV, against a gap of 0.91 eV without spin–orbit coupling.", "Within 0.3 eV of their bottom, the conduction bands have minima at Γ (one valley).", "The undoped values hang on the gap, and the coefficient above all on the assumption that electrons and holes have the same relaxation time. At 600 K they hold only for a perfect crystal, since a real one's defects can outnumber so few carriers. At 600 K the coefficient can be tens of μV/K off, since the sums count no state over 18 kT from the Fermi level. At 300 K the gap is too wide for the sums to give them.", "A null Seebeck coefficient at one doping is where the Fermi level would lie over 0.5 eV beyond the gap, which wasn't calculated."]}, "run_times": {"this_property": ["r²SCAN+SOC single point with band energies, 3 runs (8 atoms, 6×6×6 k-mesh): from 10 s (bands at 21 k-points) to 18 s (bands at 190 k-points) on 16 vCPUs (AMD EPYC), summing to 39 s.", "BoltzTraP2, band interpolation and Boltzmann transport (8 atoms, 12 bands, 238 irreducible k-points): 13 s on 4 vCPUs (AMD EPYC).", "BoltzTraP2, band interpolation and search for valleys (8 atoms, 12 bands, 238 irreducible k-points): 4 s on 4 vCPUs (AMD EPYC).", "Together these used 12 vCPU-minutes."]}}